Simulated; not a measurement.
{"property": "binding energies and charge levels of a defect pair", "host": "wurtzite AlN", "formula": "AlN", "space_group": "P6_3mc", "defect": "Hf on a site of Al next to a vacancy of N", "symbol": "Hf_Al–v_N", "method": "The defects' values and the gaps are calculated by DFT, and not measured. The main ones are the hybrid HSE06's, with PBE0's and r²SCAN's beside them where those were obtained. The program is the DFT code, a plane-wave PAW code, at 420 eV, with one mean-value k-point in each supercell. In every functional the cell is held at r²SCAN's lattice, and the host's sites and the distances between them are r²SCAN's. At each charge r²SCAN relaxed many starts in the small cell (sites, bonds made or broken, spins and random moves), and the best of those in the main cell. HSE06 then relaxed the best few at the charges that might be stable, with further starts where a carrier might settle on one atom. PBE0, whose gap is wider, relaxed HSE06's lowest states again. Charged cells have Kumagai and Oba's correction (Phys. Rev. B 89, 195205), by our own code, with the static permittivity. Band edges are the perfect crystal's in the same functional, a hybrid's from a coarse mesh plus r²SCAN's change to a fine one, and they aren't shifted to the measured gap. As a check of the size, r²SCAN's lowest structures were relaxed again in the large cell. There is no spin–orbit coupling, dispersion term or vibrational energy. Each run's spin is collinear and fixed. Open shells with no net spin were tried only on dangling bonds in a covalent crystal, or where some moments had turned over by themselves. Holes on separate anions were mostly tried only with parallel spins, so their net spin is undecided.", "known_error": "Against 60 measured levels of pairs, most of them in Si and none a deep one in an oxide, this method's HSE06 missed by 0.09 eV on average and by at most 0.42, so close levels or spins may be in the wrong order, and 14 of the 60 came out metastable or at or beyond a band's edge. Against 18 measured binding energies HSE06 missed by 0.21 eV on average and by at most 0.74, nearly always binding too strongly. Other functionals' values weren't checked against measurements. Levels in wide-gap oxides and nitrides are probably less sure, since they move with the share of exact exchange. The large cell moved about 95% of r²SCAN's levels and bindings by 0.09 eV or less, though it tends to move a layered host's further. Searching 61 defects again, with three times the random moves, found a lower state in HSE06 for 5 of them, by 0.2 to 0.5 eV, and at 7 of 183 stable charges.", "definitions": "The two parts are nearest neighbours of their kinds of site, and an interstitial lies beside its partner or on an atom beside it. A binding energy is the separate parts' energy less the pair's, so it's positive where they attract. At a fixed charge the parts share it in the cheapest way that their counted states allow, which may leave a hole (h⁺) or an electron (e⁻) to the crystal. At a given Fermi level each has its own stable charge, and electrons come and go at that level. A neutral defect is the lowest of its neutral state and its charged ones with their carriers given to the crystal, at the band's edge or self-trapped. Each charge has the lowest sites, shape and spin that were found for it, so a level may join states on unlike sites. Levels are thermodynamic. Stable charges, structures and unlabelled values are HSE06's. A level at or just beyond an edge is of a localised state, and may lie inside the real gap, above all where HSE06's is too narrow. Another functional's values are for the same charges, from its own valence band, and may lie outside its own gap. They're left out where no such state was obtained in it, or its lowest isn't counted. A state isn't counted if a carrier has over 30% of its weight spread on the far half of the atoms, so shallow, hydrogen-like levels are missing, and such a donor or acceptor shows as charged across the gap. Nor is one in which the host breaks down at an extreme charge, by joining its anions with more holes than the parts bring or by further atoms leaving their sites, though most that have a milder charge's shape do count, as do most pairs with v_O at +2. Such states weren't searched in full. A state's energy is its cell's less the perfect cell's, with its electrons exchanged at the valence band's top and no reservoir for its atoms. Its nearest atoms are in Å from its middle. An atom's moment is the spin in its share of the cell, which can be a neighbour's dangling bond's. A small v is a vacancy.", "notes_with_values_in_HSE06_unless_they_name_another_method": ["Some of these results are doubtful; see the notes after them."], "band_gap_eV": {"HSE06": 5.6, "PBE0": 6.32, "r2SCAN": 4.88}, "binding_energies": {"at_fixed_charge": [{"reaction": "Hf_Al(+1) + v_N(+2) → Hf_Al–v_N(+3)", "binding_eV": {"HSE06": -0.83, "PBE0": -0.83, "r2SCAN": -0.78, "r2SCAN_in_the_large_cell": -0.78}}, {"reaction": "Hf_Al(+1) + v_N(+1) → Hf_Al–v_N(+2)", "binding_eV": {"HSE06": -0.36, "PBE0": -0.36, "r2SCAN": -0.32, "r2SCAN_in_the_large_cell": -0.32}}, {"reaction": "Hf_Al(+1) + v_N(0) → Hf_Al–v_N(+1)", "binding_eV": {"HSE06": 1.06, "PBE0": 1.06, "r2SCAN": 1.05, "r2SCAN_in_the_large_cell": 1.06}}, {"reaction": "Hf_Al(+1) + v_N(-1) → Hf_Al–v_N(0)", "binding_eV": {"HSE06": 2.5, "PBE0": 2.51, "r2SCAN": 2.58, "r2SCAN_in_the_large_cell": 2.57}}, {"reaction": "Hf_Al(0) + v_N(-1) → Hf_Al–v_N(-1)", "binding_eV": {"HSE06": 3.15, "PBE0": 3.16, "r2SCAN": 3.16, "r2SCAN_in_the_large_cell": 3.16}}, {"reaction": "Hf_Al(0) + v_N(-2) → Hf_Al–v_N(-2)", "binding_eV": {"HSE06": 3.67, "PBE0": 3.69, "r2SCAN": 3.45, "r2SCAN_in_the_large_cell": 3.44}}], "by_fermi_level_in_HSE06": [{"fermi_level": "the valence band's top", "reaction": "Hf_Al(+1) + v_N(+3) + e⁻ → Hf_Al–v_N(+3)", "binding_eV": {"HSE06": -1.65}}, {"fermi_level": "mid-gap", "reaction": "Hf_Al(+1) + v_N(+1) → Hf_Al–v_N(+2)", "binding_eV": {"HSE06": -0.36}}, {"fermi_level": "the conduction band's bottom", "reaction": "Hf_Al(-1) + v_N(-2) → Hf_Al–v_N(-2) + e⁻", "binding_eV": {"HSE06": 3.52}}], "between_neutral_defects_in_HSE06": {"binding_eV": {"HSE06": 2.65}, "with_their_carriers_in_the_crystal": []}}, "stable_charges_in_HSE06": [3, 2, 1, 0, -1, -2], "charge_transition_levels": [{"transition": "(+3/+2)", "above_valence_band_eV": {"HSE06": 0.46, "PBE0": 0.83, "r2SCAN": -0.04, "r2SCAN_in_the_large_cell": -0.04}, "below_conduction_band_in_HSE06_eV": 5.14}, {"transition": "(+2/+1)", "above_valence_band_eV": {"HSE06": 2.83, "PBE0": 3.2, "r2SCAN": 2.24, "r2SCAN_in_the_large_cell": 2.23}, "below_conduction_band_in_HSE06_eV": 2.77}, {"transition": "(+1/0)", "above_valence_band_eV": {"HSE06": 3.34, "PBE0": 3.72, "r2SCAN": 2.74, "r2SCAN_in_the_large_cell": 2.76}, "below_conduction_band_in_HSE06_eV": 2.26}, {"transition": "(0/-1)", "above_valence_band_eV": {"HSE06": 4.29, "PBE0": 4.67, "r2SCAN": 3.75, "r2SCAN_in_the_large_cell": 3.75}, "below_conduction_band_in_HSE06_eV": 1.31}, {"transition": "(-1/-2)", "above_valence_band_eV": {"HSE06": 4.85, "PBE0": 5.23, "r2SCAN": 4.36, "r2SCAN_in_the_large_cell": 4.35}, "below_conduction_band_in_HSE06_eV": 0.75}], "levels_at_or_just_beyond_an_edge_in_HSE06": [{"transition": "(+4/+3)", "above_valence_band_eV": {"HSE06": -0.13, "PBE0": 0.24, "r2SCAN": -0.71, "r2SCAN_in_the_large_cell": -0.71}, "below_conduction_band_in_HSE06_eV": 5.72, "below_conduction_band_in_PBE0_eV": 6.09}], "parts_alone": {"Hf_Al": {"stable_charges_in_HSE06": [1, 0, -1], "charge_transition_levels": [{"transition": "(+1/0)", "above_valence_band_eV": {"HSE06": 4.94, "PBE0": 5.32, "r2SCAN": 4.33, "r2SCAN_in_the_large_cell": 4.34}, "below_conduction_band_in_HSE06_eV": 0.66}, {"transition": "(0/-1)", "above_valence_band_eV": {"HSE06": 5.45, "PBE0": 5.83, "r2SCAN": 4.87, "r2SCAN_in_the_large_cell": 4.87}, "below_conduction_band_in_HSE06_eV": 0.15}]}, "v_N": {"stable_charges_in_HSE06": [3, 2, 1, 0, -1, -2], "charge_transition_levels": [{"transition": "(+3/+2)", "above_valence_band_eV": {"HSE06": 0.82, "PBE0": 1.19, "r2SCAN": 0.17, "r2SCAN_in_the_large_cell": 0.21}, "below_conduction_band_in_HSE06_eV": 4.78}, {"transition": "(+2/+1)", "above_valence_band_eV": {"HSE06": 0.93, "PBE0": 1.3, "r2SCAN": 0.42, "r2SCAN_in_the_large_cell": 0.42}, "below_conduction_band_in_HSE06_eV": 4.67}, {"transition": "(+1/0)", "above_valence_band_eV": {"HSE06": 4.24, "PBE0": 4.62, "r2SCAN": 3.6, "r2SCAN_in_the_large_cell": 3.6}, "below_conduction_band_in_HSE06_eV": 1.36}, {"transition": "(0/-1)", "above_valence_band_eV": {"HSE06": 4.78, "PBE0": 5.16, "r2SCAN": 4.28, "r2SCAN_in_the_large_cell": 4.28}, "below_conduction_band_in_HSE06_eV": 0.82}, {"transition": "(-1/-2)", "above_valence_band_eV": {"HSE06": 5.38, "PBE0": 5.76, "r2SCAN": 4.64, "r2SCAN_in_the_large_cell": 4.63}, "below_conduction_band_in_HSE06_eV": 0.22}], "levels_at_or_just_beyond_an_edge_in_HSE06": [{"transition": "(-2/-3)", "above_valence_band_eV": {"HSE06": 5.86, "PBE0": 6.25, "r2SCAN": 5.44, "r2SCAN_in_the_large_cell": 5.45}, "below_conduction_band_in_HSE06_eV": -0.26, "below_conduction_band_in_PBE0_eV": 0.08}]}}, "states": [{"method": "HSE06", "charge": 4, "stable_for_fermi_levels_eV": null, "net_spin_μB": 0, "structure": "One Hf lies on a 4-fold site of Al, with 4 N at 1.97 to 2.77 Å. A 4-fold site of N is empty, 1.69 Å from the Hf. Of the host's other atoms, these have drawn together: Al–N from 3.08 to 2.11 Å.", "energy_eV": {"HSE06": -14800.019}, "of_which_Kumagai_Oba_correction_eV": 3.666}, {"method": "HSE06", "charge": 3, "stable_for_fermi_levels_eV": [0.0, 0.46], "net_spin_μB": 1, "structure": "One Hf lies on a 4-fold site of Al, with 4 N at 1.99 to 2.83 Å. A 4-fold site of N is empty, 1.71 Å from the Hf. Of the host's other atoms, these have drawn together: Al–N from 3.08 to 2.24 Å. Its largest moments, in μB, are 0.30 on Hf, 0.18 on Al and 0.18 on Al.", "energy_eV": {"HSE06": -14800.144}, "of_which_Kumagai_Oba_correction_eV": 2.218, "nearest_atoms": ["Hf 0.00 -0.83 0.21", "N 1.62 -1.90 -0.25", "N -1.62 -1.90 -0.25", "N 0.00 -0.94 2.24", "Al 1.76 1.89 0.45", "Al -1.76 1.89 0.45", "Al 0.00 0.87 -2.78"]}, {"method": "HSE06", "charge": 2, "stable_for_fermi_levels_eV": [0.46, 2.83], "net_spin_μB": 0, "structure": "One Hf lies on a 4-fold site of Al, with 4 N at 2.00 to 2.84 Å. A 4-fold site of N is empty, 1.76 Å from the Hf.", "energy_eV": {"HSE06": -14799.682}, "of_which_Kumagai_Oba_correction_eV": 1.133, "nearest_atoms": ["Hf 0.00 -0.85 0.23", "Al 1.62 1.83 0.37", "Al -1.62 1.83 0.37", "N 1.63 -1.89 -0.27", "N -1.63 -1.89 -0.27", "N 0.00 -0.94 2.26", "Al 0.00 0.92 -2.31"]}, {"method": "HSE06", "charge": 1, "stable_for_fermi_levels_eV": [2.83, 3.34], "net_spin_μB": 1, "structure": "One Hf lies on a 4-fold site of Al, with 4 N at 2.04 to 2.88 Å. A 4-fold site of N is empty, 1.72 Å from the Hf. Its largest moments, in μB, are 0.35 on Hf, 0.15 on Al and 0.15 on Al.", "energy_eV": {"HSE06": -14796.854}, "of_which_Kumagai_Oba_correction_eV": 0.365, "nearest_atoms": ["Hf 0.00 -0.82 0.25", "Al -1.62 1.71 0.31", "Al 1.62 1.71 0.31", "Al 0.00 0.89 -2.19", "N 0.00 -0.96 2.28", "N -1.65 -1.92 -0.28", "N 1.65 -1.92 -0.28"], "next_state_found": {"method": "HSE06", "higher_by_eV": {"HSE06": 0.28}, "net_spin_μB": 1, "structure": "One Hf lies on a 4-fold site of Al, with 3 N at 2.02 to 2.06 Å. A 4-fold site of N is empty, 1.77 Å from the Hf. Its largest moments, in μB, are 0.37 on Hf, 0.21 on Al and 0.10 on Al."}}, {"method": "HSE06", "charge": 0, "stable_for_fermi_levels_eV": [3.34, 4.29], "net_spin_μB": 2, "structure": "One Hf lies on a 4-fold site of Al, with 4 N at 2.08 to 2.90 Å. A 4-fold site of N is empty, 1.66 Å from the Hf. Its largest moments, in μB, are 0.67 on Hf, 0.23 on Al, 0.22 on Al and 0.22 on Al.", "energy_eV": {"HSE06": -14793.515}, "of_which_Kumagai_Oba_correction_eV": 0, "nearest_atoms": ["Hf 0.69 0.40 0.22", "Al -2.21 0.51 0.38", "Al -0.66 -2.17 0.38", "Al -0.71 -0.41 -2.12", "N 0.84 2.42 -0.26", "N 2.52 -0.48 -0.26", "N 0.86 0.49 2.32"], "next_state_found": {"method": "HSE06", "higher_by_eV": {"HSE06": 0.24}, "net_spin_μB": 2, "structure": "One Hf lies on a 4-fold site of Al, with 3 N at 2.08 Å. A 4-fold site of N is empty, 1.69 Å from the Hf. Its largest moments, in μB, are 0.72 on Hf, 0.24 on Al, 0.24 on Al and 0.24 on Al."}}, {"method": "HSE06", "charge": -1, "stable_for_fermi_levels_eV": [4.29, 4.85], "net_spin_μB": 1, "structure": "One Hf lies on a 4-fold site of Al, with 4 N at 2.09 to 2.93 Å. A 4-fold site of N is empty, 1.63 Å from the Hf. Its largest moments, in μB, are 0.33 on Hf, 0.16 on Al and 0.14 on Al.", "energy_eV": {"HSE06": -14789.226}, "of_which_Kumagai_Oba_correction_eV": 0.037, "nearest_atoms": ["Hf -0.68 0.39 0.20", "Al 2.14 0.47 0.43", "Al 0.66 -2.09 0.46", "Al 0.68 -0.37 -2.08", "N -2.53 -0.48 -0.25", "N -0.85 2.43 -0.25", "N -0.88 0.51 2.36"]}, {"method": "HSE06", "charge": -2, "stable_for_fermi_levels_eV": [4.85, 5.6], "net_spin_μB": 0, "structure": "One Hf lies on a 4-fold site of Al, with 4 N at 2.13 to 2.94 Å and 1 Al at 2.71 Å. A 4-fold site of N is empty, 1.63 Å from the Hf.", "energy_eV": {"HSE06": -14784.373}, "of_which_Kumagai_Oba_correction_eV": 0.472, "nearest_atoms": ["Hf -0.68 0.39 0.21", "Al 2.07 0.53 0.40", "Al 0.58 -2.06 0.40", "Al 0.67 -0.39 -2.01", "N -0.85 2.46 -0.26", "N -2.57 -0.48 -0.26", "N -0.90 0.52 2.37"], "next_state_found": {"method": "HSE06", "higher_by_eV": {"HSE06": 0.07}, "net_spin_μB": 0, "structure": "One Hf lies on a 4-fold site of Al, with 4 N at 2.13 to 2.95 Å and 1 Al at 2.72 Å. A 4-fold site of N is empty, 1.63 Å from the Hf."}}, {"method": "HSE06", "charge": -3, "stable_for_fermi_levels_eV": null, "net_spin_μB": 1, "structure": "One Hf lies 0.38 Å from a 4-fold site of Al, with 4 N at 2.17 to 2.84 Å and 3 Al at 2.62 to 2.73 Å. A 4-fold site of N is empty, 1.56 Å from the Hf. Its largest moments, in μB, are 0.40 on Hf.", "energy_eV": {"HSE06": -14778.105}, "of_which_Kumagai_Oba_correction_eV": 1.299}], "search": {"charges_tried": [-4, -3, -2, -1, 0, 1, 2, 3, 4, 5, 6], "r2SCAN_relaxations_in_the_small_cell": 548, "r2SCAN_relaxations_in_the_main_cell": 39, "HSE06_relaxations": 18}, "host_crystal": {"lattice": "relaxed in r²SCAN", "primitive_cell_Å": ["3.1066 0.0000 0.0000", "-1.5533 2.6904 0.0000", "0.0000 0.0000 4.9785"], "atoms_Å": ["Al 0.0000 1.7936 0.0010", "Al 1.5533 0.8968 2.4902", "N 0.0000 1.7936 1.9008", "N 1.5533 0.8968 4.3900"], "static_permittivity_in_r2SCAN_xx_yy_zz": [7.7, 7.7, 9.1], "supercells": {"small": {"atoms": 72, "nearest_image_Å": 9.6}, "main": {"atoms": 160, "nearest_image_Å": 12.4, "matrix": [[-4, 0, 0], [1, -2, 2], [2, 5, 0]], "k_point": [0.188, 0.145, 0.25]}, "large": {"atoms": 320, "nearest_image_Å": 15.9}}}, "notes_on_the_results": {"notes_with_values_in_HSE06_unless_they_name_another_method": ["Hf_Al–v_N(+4) has a charge correction of 3.7 eV, so its energy is less sure.", "Hf_Al(-1) has another spin within 0.1 eV, so its spin is undecided.", "v_N(-1) has another spin within 0.1 eV, so its spin is undecided."]}, "run_times": ["search of many r²SCAN relaxations, four at a time, in the small cell, 16 runs (71 to 72 atoms): 376 to 877 s each on 16 vCPUs (AMD EPYC).", "r²SCAN relaxation, in the main cell, 45 runs: 26 to 154 s each on 8 vCPUs (AMD EPYC, Intel Xeon).", "HSE06 band edges, in the primitive cell (4 atoms): 8 s on 32 vCPUs (AMD EPYC).", "r²SCAN band edges, in the primitive cell, 2 runs (4 atoms): 6 to 10 s each on 32 vCPUs (AMD EPYC).", "HSE06 relaxation, in the main cell, 19 runs: 5 to 11 s each on one H100.", "r²SCAN relaxation, in the large cell: 29 s on 32 vCPUs (AMD EPYC).", "r²SCAN relaxation, in the large cell, 7 runs: 5 to 7 s each on one H100.", "PBE0 relaxation, in the main cell, 8 runs: 4 to 9 s each on one H100.", "PBE0 band edges, in the primitive cell (4 atoms): 9 s on 32 vCPUs (AMD EPYC)."]}